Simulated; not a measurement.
{"formula": "Rb2MgSnF6", "space_group": "Fm-3m", "property": "Mössbauer parameters", "of": {"nucleus": "119Sn"}, "method": {"name": "r²SCAN", "program": "dft", "known_error": "In our tests its isomer shifts missed 27 measured ones by 0.12 mm/s on average, and its splittings were typically a quarter off, and too large for tin(II)."}, "notes": ["The parameters are for atoms at rest. Velocities are for the γ ray of 23.87 keV.", "The isomer shift is against CaSnO₃ or SnO₂, from the density at the nucleus by a straight line that is fitted to the measured shifts of 27 sites. How well it ranks similar crystals hasn't been tested.", "The values leave out spin–orbit coupling.", "The remaining notes are on the crystal's structure and ground state.", "The gap of a halide in r²SCAN is typically 25 to 35% too narrow, by our tests."], "values": {"sites": {"Sn": {"isomer_shift_mm_per_s": 4.56, "quadrupole_splitting_mm_per_s": 0}}}, "structure": {"cell": {"a": 8.716}, "sites": [["Rb", "8c", 0.25, 0.25, 0.25], ["Mg", "4a", 0, 0, 0], ["Sn", "4b", 0.5, 0.5, 0.5], ["F", "24e", 0.229, 0, 0]], "relaxed_in": "r²SCAN", "starting_structure": "a calculated one from the Alexandria database"}, "ground_state": {"method": "r²SCAN", "program": "dft", "energy_above_hull_meV_per_atom": 78, "magnetic_order": "none"}, "notes_on_the_results": {"notes": ["By Löwdin's projections, Sn's valence shell holds 1.86 s and 1.00 p electrons. These counts move charge from anions to cations, so they compare only between sites with like neighbours, and to about 0.03 electron. In a few test crystals an s electron was worth about +3.6 mm/s of shift, and a p electron −0.4."]}, "run_times": {"this_property": ["r²SCAN single point with electric field gradients (10 atoms, 6×6×6 k-mesh): 9 s on 4 vCPUs (Intel Xeon).", "r²SCAN single point (10 atoms, 6×6×6 k-mesh): 8 s on 4 vCPUs (Intel Xeon).", "Together these used 68 vCPU-seconds."]}}